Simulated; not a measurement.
{"formula": "Tc", "space_group": "P6_3/mmc", "property": "surface energy and work function", "of": {"face": "(1 0 -1 0)", "termination": "Tc, with Tc at 0.79 Å beneath it as cut"}, "method": {"name": "r²SCAN on a slab", "program": "dft", "known_error": "In our r²SCAN tests, work functions were 0.2 eV too low on average and up to 0.7 (37 faces of 16 crystals), and five elements' mean surface energies within 21% of measurement; compounds' are untested."}, "notes": ["The surface stress is rough: in our test on one face of a metal, it went from 0.8 to 1.9 N/m with the mesh and the thickness.", "The cut breaks 50.1 Tc–Tc (2.70 to 2.74 Å) bonds per nm², for the two new faces together.", "The slab is bare and stoichiometric. A learned potential (PET-OMat) chose its cut and starting positions, from which r²SCAN relaxed it. A reconstruction may have been missed, and no other thickness was tried."], "values": {"surface_energy_J_per_m2": 2.74, "work_function_eV": 4.48, "tensile_surface_stress_averaged_over_directions_N_per_m": 3.5, "outer_atoms_move_out_from_slab_middle_A": {"Tc": -0.11}}, "measured": ["Measured on Tc (P63/mmc): work function 4.88 eV (polycrystal).", "Measured on Tc (P63/mmc): work function 4.58 eV (polycrystal)."], "structure": {"cell": {"a": 2.736, "c": 4.38}, "sites": [["Tc", "2c", "1/3", "2/3", 0.25]], "relaxed_in": "r²SCAN", "starting_structure": "a measured one from the Crystallography Open Database", "slab": {"atoms": 14, "thickness_A": 16.6, "surface_cell": {"a": 2.74, "b": 4.38, "gamma": 90.0}}}, "ground_state": {"method": "r²SCAN", "program": "dft", "energy_above_hull_meV_per_atom": 0, "magnetic_order": "none"}, "run_times": {"this_property": ["The learned potential PET-OMat, first guess at the structure, which DFT may not use (2 atoms): 7 s on 4 vCPUs (AMD EPYC).", "The learned potential PET-OMat, screening and relaxations of candidate slabs, 3 runs (at most 112 atoms): from 21 s (1 face) to 61 s (12 faces) on 16 vCPUs, summing to 1.7 min.", "r²SCAN relaxation in a fixed cell (8 atoms, 196 k-points, cell with vacuum, 4 steps): 24 s on 4 vCPUs (AMD EPYC).", "r²SCAN relaxation in a fixed cell, 2 runs (14 atoms, cell with vacuum): 32 s (126 k-points, 5 steps) and 39 s (98 k-points, 7 steps) on 16 vCPUs (Intel Xeon).", "r²SCAN single point, 4 runs: from 10 s (2 atoms, 6,000 k-points) to 65 s (2 atoms, 7,040 k-points) on 4 vCPUs (Intel Xeon), summing to 2.2 min.", "r²SCAN single point, 2 runs (14 atoms, cell with vacuum): 13 s (260 k-points) and 31 s (220 k-points) on 16 vCPUs.", "Together these used 69 vCPU-minutes.", "These runs were for 3 cuts of its faces together."]}}